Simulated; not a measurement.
{"formula": "ThPtSn", "space_group": "F-43m", "property": "band gap", "method": {"name": "HSE06, without phonons or spin–orbit coupling, but for the values that name the coupling", "program": "dft", "known_error": "In our tests on nine compounds of Pd, Pt or Ir without moments, none an oxide, fluoride or chloride, HSE06 missed the measured gap by 0.3 eV on average, either way."}, "notes": ["HSE06's band edges were sought on its k-mesh, at points where the ground state's bands lie at or near their edges, and where its own levels pointed to a narrower gap. So a place that symmetry doesn't fix is usually taken from those bands, and is only rough.", "The change that spin–orbit coupling makes to the gap is from HSE06 made self-consistent with it.", "Coordinates of k are in the reciprocal axes of the conventional cell."], "values": {"band_gap_eV": 1.06, "gap_type": "indirect", "valence_top_at": "Γ", "conduction_bottom_at": "near k = (0.67, 0, 0)", "least_direct_gap_eV": 1.24, "least_direct_gap_at": "X", "band_gap_with_spin_orbit_eV": 0.95, "least_direct_gap_with_spin_orbit_eV": 1.13}, "structure": {"cell": {"a": 6.797}, "sites": [["Th", "4a", 0, 0, 0], ["Pt", "4c", 0.25, 0.25, 0.25], ["Sn", "4b", 0.5, 0.5, 0.5]], "relaxed_in": "r²SCAN", "starting_structure": "a calculated one from the Materials Project"}, "ground_state": {"method": "r²SCAN", "program": "dft", "energy_above_hull_meV_per_atom": 0, "band_gap_eV": 0.87, "band_gap_with_spin_orbit_eV": 0.74, "magnetic_order": "none"}, "run_times": {"this_property": ["HSE06 single point with band energies, 2 runs (3 atoms): 9 s (4×4×4 k-mesh, bands at 2 k-points) and 17 s (6×6×6 k-mesh, bands at 4 k-points) on 16 vCPUs (AMD EPYC).", "HSE06+SOC single point with band energies (3 atoms, 4×4×4 k-mesh, bands at 2 k-points): 37 s on 16 vCPUs (AMD EPYC).", "Together these used 17 vCPU-minutes."]}}